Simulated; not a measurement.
{"formula": "Ti3Au2Ga", "space_group": "P4/mmm", "property": "relaxed structure and formation energy", "method": {"name": "r²SCAN", "program": "our DFT code", "known_error": "On alloys and other crystals with few anions or none in our tests, it missed measured formation enthalpies by 0.05 eV per atom and volumes by 1.5% on average. Its competing phases and elements may have used any of our builds. Put on one zero, their energies agreed within 0.13 meV per atom in nine of ten, but about one magnetic run in fifty ended in another state."}, "notes": ["A learned potential took the relaxation's first steps, and DFT finished it. No distortion of lower symmetry was looked for, except any that an order of spins or orbitals brings, so the crystal may be unstable against one.", "The values with spin–orbit coupling rest on a further run, with no atom moved and the spins started along c. All the others leave it out. In our tests on six compounds, our DFT code and VASP differed by 0.01 eV per atom on average in the coupling's effect on the formation energy.", "The hull is built from a list of measured and predicted phases of these elements, in the same method. Most of those were relaxed by a learned potential and then loosely by DFT, which in a few left the potential's cell as it was.", "In our tests the cohesive energies of 22 transition metals missed by 0.4 eV per atom on average, and a compound carries its elements' errors in proportion.", "The states at the Fermi level are averaged over about 0.1 eV.", "A label such as Ti1 counts that element's sites, in the structure's order.", "The formation energy is relative to ω-Ti (lower in r²SCAN than its usual form), fcc Au and α-Ga.", "Our list of phases has no other structure of this formula, so none was compared.", "r²SCAN can give a metal moments that are too large, or that the real one lacks, and can choose the wrong order."], "caution": "Some of these results are doubtful; see the notes after them.", "structure": {"cell": {"a": 2.898, "c": 11.777}, "sites": [["Ti", "1a", 0, 0, 0], ["Ti", "2g", 0, 0, 0.3393], ["Au", "2h", 0.5, 0.5, 0.1691], ["Ga", "1d", 0.5, 0.5, 0.5]], "relaxed_in": "r²SCAN", "before_relaxation": {"source": "a calculated one from the Alexandria database", "space_group": "P4/mmm", "cell": {"a": 2.938, "c": 11.625}, "sites": [["Ti", "1a", 0, 0, 0], ["Ti", "2g", 0, 0, 0.34], ["Au", "2h", 0.5, 0.5, 0.1685], ["Ga", "1d", 0.5, 0.5, 0.5]]}}, "values": {"formation_energy_eV_per_atom": -0.464, "energy_above_hull_meV_per_atom": 31, "cohesive_energy_eV_per_atom": 4.42, "band_gap_eV": 0.0, "states_at_fermi_level_per_eV_per_atom": 0.56, "unenhanced_sommerfeld_coefficient_mJ_per_K2_per_mol_of_atoms": 1.33, "density_g_per_cm3": 10.19, "volume_Å3_per_atom": 16.49, "magnetic_order": "ferrimagnetic", "kind_of_order_is_decided_in_this_method": false, "net_moment_μB_per_formula_unit": 0.81, "formation_energy_with_spin_orbit_eV_per_atom": -0.492, "band_gap_with_spin_orbit_eV": 0.0, "states_at_fermi_level_with_spin_orbit_per_eV_per_atom": 0.56, "dimensions_of_bonding": 3, "is_polar": false, "nearest_neighbours_Å": {"Ti–Ga": 2.79, "Ti–Au": 2.86}, "neighbours": {"Ti1": "8 Au at 2.86 Å and 4 Ti at 2.90 Å [cuboctahedron]", "Ti2": "4 Ga at 2.79 Å, 4 Au at 2.87 Å and 4 Ti at 2.90 Å [cuboctahedron]", "Au": "8 Ti (4 at 2.86 and 4 at 2.87 Å) and 4 Au at 2.90 Å [cuboctahedron]", "Ga": "8 Ti at 2.79 Å and 4 Ga at 2.90 Å [cuboctahedron]"}, "shortest_distances_of_other_pairs_Å": {"Au–Ga": 3.9}, "lowest_mixture_of_other_formulas": [{"formula": "TiAu", "space_group": "Pmma", "share_of_atoms": 0.6, "formation_energy_eV_per_atom": -0.478, "structure_is_from": "the Materials Project"}, {"formula": "Ti6AuGa5", "space_group": "Immm", "share_of_atoms": 0.4, "formation_energy_eV_per_atom": -0.521, "structure_is_from": "OQMD"}], "energy_above_that_mixture_meV_per_atom": 31}, "notes_on_the_results": {"notes": ["The magnetic order is undecided, since the lowest states are too close to rank with confidence."]}, "run_times": {"relaxation_and_ground_state": ["The learned potential PET-MAD, first guess at the structure, which DFT may not use (6 atoms): 12 s on 4 vCPUs (Intel Xeon).", "Our DFT code, r²SCAN single point, 12 runs: from 9 s (6 atoms, 98 k-points, spin-polarised) to 57 s (12 atoms, 256 k-points, spin-polarised, light settings) on 4 vCPUs (AMD EPYC), summing to 5.3 min.", "Our DFT code, r²SCAN single point, 7 runs (spin-polarised): from 11 s (12 atoms, 256 k-points, light settings) to 82 s (24 atoms, 288 k-points) on 16 vCPUs (AMD EPYC), summing to 3.0 min.", "Our DFT code, r²SCAN relaxation, 9 runs (spin-polarised): from 14 s (6 atoms, 864 k-points, 4 steps) to 1.8 min (24 atoms, 288 k-points, 7 steps) on 16 vCPUs (AMD EPYC), summing to 5.8 min.", "Our DFT code, r²SCAN single point, 3 runs (12 atoms, 256 k-points, spin-polarised, light settings): 98 s to 2.0 min each on 4 vCPUs (AMD EPYC), summing to 5.7 min.", "Our DFT code, r²SCAN single point with band energies (6 atoms, 1,152 k-points, bands at 207 k-points, spin-polarised): 17 s on 16 vCPUs (AMD EPYC).", "Our DFT code, r²SCAN single point with density of states (6 atoms, 200 k-points, 1,600-point k-mesh for the density of states, spin-polarised): 20 s on 4 vCPUs (AMD EPYC).", "Our DFT code, r²SCAN+SOC single point with density of states (6 atoms, 200 k-points, 1,600-point k-mesh for the density of states): 23 s on 16 vCPUs (AMD EPYC).", "Together these used 3.3 vCPU-hours."]}}